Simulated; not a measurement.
{"formula": "Ti6Fe5Ga", "space_group": "Immm", "property": "electric field gradients and quadrupole couplings", "method": {"name": "r²SCAN", "program": "dft", "known_error": "In our tests on 74 crystals, none a known magnet or with a U, 83 quadrupole couplings lay typically 10% from the measured ones, but small ones can be far off, and in four salts with nearly degenerate d orbitals Fe's Mössbauer splittings were mostly 1.6 to 3 times too large."}, "notes": ["The gradients are for atoms at rest. Vzz is the tensor's principal value of largest size. A coupling is the size of eQVzz/h, for the isotope's tabulated quadrupole moment Q (Stone, IAEA, INDC(NDS)-0833, 2021). A site's number counts its element's sites in the structure's order.", "The gradients are those of the magnetic state, whose order, uneven filling of the orbitals or slight distortion can give a site a gradient or an asymmetry that the structure's symmetry forbids. Where it makes a site's atoms differ, the largest is given. An NQR line leaves out the hyperfine field of that order, which would split it.", "The remaining notes are on the crystal's structure and ground state.", "r²SCAN puts the magnetic metals Cr, Fe and Co too low in energy beside many of their compounds, so one that has been made can seem unstable, most of all where that element is among its competing phases.", "r²SCAN can give a metal moments that are too large, or that the real one lacks, and can choose the wrong order."], "caution": "Some of these results are doubtful; see the notes after them.", "values": {"sites": {"Ti1": {"Vzz_1e21_V_per_m2": 1.4, "asymmetry": 0.6, "isotope": "49Ti", "quadrupole_coupling_size_MHz": 8.35, "highest_NQR_line_MHz": 1.72}, "Ti2": {"Vzz_1e21_V_per_m2": 1.21, "asymmetry": 0.26, "isotope": "49Ti", "quadrupole_coupling_size_MHz": 7.24, "highest_NQR_line_MHz": 1.54}, "Fe1": {"Vzz_1e21_V_per_m2": 1.3, "asymmetry": 0.03}, "Fe2": {"Vzz_1e21_V_per_m2": 0.13, "asymmetry": 0.28}, "Fe3": {"Vzz_1e21_V_per_m2": null}, "Ga": {"Vzz_1e21_V_per_m2": 0.72, "asymmetry": 0.73, "Vzz_axis": "along b", "isotope": "69Ga", "quadrupole_coupling_size_MHz": 2.98, "highest_NQR_line_MHz": 1.62}}}, "structure": {"cell": {"a": 4.279, "b": 6.073, "c": 12.851}, "sites": [["Ti", "4g", 0, 0.2376, 0], ["Ti", "8l", 0, 0.255, 0.3295], ["Fe", "2b", 0, 0.5, 0.5], ["Fe", "4i", 0, 0, 0.168], ["Fe", "4j", 0.5, 0, 0.3386], ["Ga", "2c", 0.5, 0.5, 0]], "relaxed_in": "r²SCAN", "starting_structure": "a calculated one from the Alexandria database"}, "ground_state": {"method": "r²SCAN", "program": "dft", "energy_above_hull_meV_per_atom": 25, "magnetic_order": "ferrimagnetic"}, "notes_on_the_results": {"notes": ["In 10²¹ V/m², Vzz comes out as −0.11 (asymmetry 0.27) at Fe3. That isn't given as a value, since it changes much with the k-points.", "At Ga, a coarser mesh of k-points changes the gradient by 6%.", "By Löwdin's projections, Ga's p orbital along the axis of Vzz holds 1.00 electrons, and the two across it 1.02 each on average. These counts move charge from anions to cations, so they compare only between sites with like neighbours, and to about 0.03 electron. In our tests an imbalance of under 0.2 electron followed the gradient poorly.", "At Ti1, Ti2, Fe1 and Fe2, a coarser mesh of k-points may change the gradient by up to a quarter, or by 0.04 × 10²¹ V/m² where it is small."]}, "run_times": {"this_property": ["r²SCAN single point with electric field gradients, 2 runs (12 atoms, spin-polarised): 50 s (540 k-points) and 2.3 min (1,125 k-points) on 16 vCPUs.", "r²SCAN single point (12 atoms, 540 k-points, spin-polarised): 72 s on 16 vCPUs (AMD EPYC).", "Together these used 70 vCPU-minutes."]}}